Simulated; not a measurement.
{"formula": "Sc2Co3Ir", "space_group": "R-3m", "property": "Mössbauer parameters", "of": {"nucleus": "193Ir"}, "method": {"name": "r²SCAN", "program": "dft", "known_error": "These runs use the DFT code's usual PAW data, as the ground state did."}, "notes": ["The hyperfine field rests on the calculated magnetic order, leaves out its orbital and dipolar parts, which can be as large, and isn't given as a value. It has hardly been tested at this nucleus, and may be several times off.", "Spin–orbit coupling is left out, which can move the gradients at and beside Ir. In our tests it moved some heavy elements' by next to nothing, and Bi's in Bi₂Se₃ by over half.", "The gradients are those of the magnetic state, whose order, uneven filling of the orbitals or slight distortion can give a site a gradient or an asymmetry that the structure's symmetry forbids.", "The remaining notes are on the crystal's structure and ground state.", "r²SCAN puts the magnetic metals Cr, Fe and Co too low in energy beside many of their compounds, so one that has been made can seem unstable, most of all where that element is among its competing phases.", "r²SCAN can give a metal moments that are too large, or that the real one lacks, and can choose the wrong order."], "structure": {"cell": {"a": 4.797, "c": 13.105}, "sites": [["Sc", "6c", 0, 0, 0.382], ["Co", "9d", 0.5, 0, 0.5], ["Ir", "3a", 0, 0, 0]], "relaxed_in": "r²SCAN", "starting_structure": "a calculated one from the Alexandria database"}, "values": {"sites": {"Ir": {"isomer_shift_mm_per_s": 1.69, "quadrupole_splitting_mm_per_s": -4.6, "Vzz_1e21_V_per_m2": -29.9, "asymmetry": 0, "Vzz_axis": "along c", "contact_hyperfine_field_T": null}}}, "ground_state": {"method": "r²SCAN", "program": "dft", "energy_above_hull_meV_per_atom": 18, "magnetic_order": "ferromagnetic"}, "notes_on_the_results": {"notes": ["The parameters are for atoms at rest. Velocities are for the γ ray of 73 keV. The splitting has the sign of eQVzz, for the ground level's tabulated quadrupole moment Q of +751 mb (Stone, IAEA, INDC(NDS)-0833, 2021).", "At Ir the calculation gives a contact hyperfine field of −20.9 T, counted as positive along the crystal's net spin moment.", "By Löwdin's projections in the DFT code, Ir's d orbitals hold 8.16 electrons, and dxy + dx²−y² − (dxz + dyz)/2 − dz² is +0.14, with z along the axis of Vzz. These counts move charge from anions to cations, so they compare only between sites with like neighbours, and to about 0.03 electron. A positive imbalance makes Vzz more positive, but uneven p orbitals, which aren't counted, often outweigh it.", "The isomer shift is against Ir metal, from the density at the nucleus by a straight line that is fitted to the measured shifts of 7 sites. So few sites make the known error itself unsure, and five of them are complex ions, which we calculated in salts of our own choice."]}, "run_times": {"this_property": ["r²SCAN single point with electric field gradients (6 atoms, 17×17×17 k-mesh, spin-polarised): 2.2 min on 16 vCPUs (Intel Xeon).", "r²SCAN single point with electric field gradients on a coarser k-mesh as a check (6 atoms, 13×13×13 k-mesh, spin-polarised): 3.3 min on 4 vCPUs (Intel Xeon).", "r²SCAN single point (6 atoms, 1,296 k-points, spin-polarised): 79 s on 4 vCPUs (AMD EPYC).", "Together these used 54 vCPU-minutes."]}}